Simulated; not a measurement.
{"property": "capture of carriers at a defect's level", "host": "wurtzite GaN", "formula": "GaN", "space_group": "P6_3mc", "defect": "Zn on a site of Ga next to a vacancy of N", "symbol": "Zn_Ga–v_N", "level": "(+1/0)", "series": ["Capture at the levels of Zn_Ga–v_N in wurtzite GaN", "Capture at the (+1/0) level of Zn_Ga in wurtzite GaN, alone and with a neighbouring defect", "Capture at the (+1/0) level of v_N in wurtzite GaN, alone and with a neighbouring defect"], "method": "Every value is calculated by DFT, and not measured, in our plane-wave PAW DFT code. Each is under its method's name: the screened hybrid HSE06; DD-r²SCAN, which is r²SCAN with a share of 1/ε∞ = 0.184 of unscreened exact exchange; the middle-range hybrid HISS; or plain r²SCAN, whose gap is too narrow. The cell has 156 sites, on r²SCAN's lattice, with one mean-value k-point and smooth cutoffs centred on 480 eV (HSE06 and HISS) and 510 eV (DD-r²SCAN and r²SCAN). Each charge's start came from a search of many sites, shapes and spins in r²SCAN and HSE06, on an earlier build. HSE06 relaxed those starts. To find two states that a downhill path joins, one charge's structure is then given the other charge and relaxed. Each method relaxed both states at those spins, and followed each along the line through the minima, with closed shells kept unpolarised. Lower electronic states were searched for at both minima's structures, and not at the other points. The points take a looser SCF tolerance than the default, which moved a test's energy by under 0.2 meV. Where the carrier leaves its orbital on the defect, the difference of the two curves is extended as a straight line. Levels have Kumagai and Oba's correction (Phys. Rev. B 89, 195205), and count from that method's own band edges. The ions beyond the cell are added, as a second vibration that a point charge displaces, to the relaxation energies, Huang–Rhys factors, light, barriers and cross-sections. Cross-sections follow Alkauskas, Yan and Van de Walle (Phys. Rev. B 90, 075202), on each method's anharmonic curves. All take HSE06's electron–phonon coupling with the bands within 26 meV of the edge, uncorrected for the cell's charge, and a point charge's Sommerfeld factor at HSE06's harmonic mean mass. That analysis is by our own code. There is no spin–orbit coupling, dispersion term, vibrational entropy or narrowing of the gap by vibrations.", "lab_check": {"result": "This kind missed most of the marks that were set before it was compared with measurements. Only its levels passed. The figures are HSE06's, mostly for Si, Ge and GaN, and no gate oxide or silicon nitride was checked.", "levels": "Passed in HSE06 and DD-r²SCAN, and missed in the other two. 55 of 57 were found, and missed by 0.13 eV on average (10% of the gap), and by up to 0.67. DD-r²SCAN's missed by 0.13, HISS's by 0.18 and r²SCAN's by 0.28. Differences within a host missed by 0.14 eV, which is 90% of their mean size, though those over 0.2 eV had the right sign in 93% of pairs. The only three in oxides (Ga₂O₃ and ZnO) were all about 0.4 eV too shallow (34 to 71% of their depth). HSE06's gaps of GaN and AlN are 8% too narrow, and the other hybrids' 5 to 16% too wide. Oxides' gaps may be further off.", "relaxation_energies": "Missed. 20 were too large by 0.17 eV on average (53% of the measured mean), as an offset and not a factor, and the other hybrids' were larger still. In GaN about 0.07 eV of that comes from how the measured ones are defined. Changes within a host were good to 28%, and those over 0.1 eV had the right sign in 96% of pairs. Ten phonon energies were 37% too low, largely as they leave out the ions beyond the cell.", "light": "Missed. All 16 energies were too low, by 0.45 eV on average (17%; DD-r²SCAN's missed by 12% and HISS's by 11%) and by up to 1.3 in ZnO, though changes over 0.2 eV within a host all had the right sign. Ten widths in GaN were within 11% on average, but their order was unreliable.", "cross_sections": "Missed badly. 30 of 44 got a value. The 16 that release under three times their relaxation energy were off by a median factor of 10, and by up to 10⁵. The other 14 were off by a median factor of about 6,000, and by up to 10¹⁰ or more, nearly all too low, as were all 7 at attractive centres.", "barriers": "Missed. The cross-sections' own had a value for only 11, which missed by 0.02 eV on average, or as much as their size. Of the 16 classical barriers on the curves, 8 were under 0.1 eV, and the rest were 0.12 to 2.3 eV. So a high barrier or a small cross-section here doesn't show that the real capture is slow."}, "known_error": "A random sample, of 69 levels of 25 defects, was repeated in HSE06 in a cell about twice as large, at one k-point. In gaps over 2 eV the levels moved by 0.3% of the gap on average, the relaxation energies by 1.5% of their mean and the barriers by 5% of theirs. In narrower gaps those were 1.3%, 7% and 27%, the last mostly in a few cases. Cross-sections typically moved under twofold, but at worst by over 10⁵ (in Ge). By the later, fuller set of those repeats, about one in nine distances between the minima, and one in seven Huang–Rhys factors, moved by 10% or more. Searching 26 crossings in all coordinates changed their barriers by about 20% of their mean, and lowered 5 by over 0.1 eV. In a small cell, VASP's HSE06 repeated 172 sums of the two relaxation energies to 0.3% of their mean in the wider gaps, and to 0.5% in the narrower. In one more it ended in another electronic state, and was 55% higher. A barrier that rests on an extended curve is rough. Searching 61 defects again, with three times the random moves, found a lower state at 7 of their 183 stable charges (4%).", "definitions": "Q is the mass-weighted distance along the straight line from the higher charge's minimum (x = 0) to the lower's (x = 1). A charge's relaxation energy is its energy at the other's structure above its own minimum. Its phonon energy is from the cell's curvature along Q about that minimum, and its Huang–Rhys factor counts the phonons in its relaxation. A barrier on the curves is the least classical energy at which the two states meet, with the carrier at its band's edge. Tunnelling or a crossing off the line can make a real activation energy far lower, and a repulsive centre's field adds to it. Marcus's is (released − λ)²/4λ, for the mean relaxation energy λ, where the two are within twofold. A capture is inverted if it releases more than the final charge's relaxation energy. Light's energies are vertical ones, between the level and that band's edge. They're given where they lie in the gap and both charges keep the carrier on the defect, and don't show that it glows. A width is at half height, for a Gaussian. It takes one vibration along the line for all those in the cell, and so is narrower than they would give wherever soft and stiff ones both take part. A cross-section is for direct capture by many phonons alone, into one final structure, and is the coefficient over √(3kT/m), with the density-of-states mass. It leaves out capture through excited or hydrogen-like states, other vibrations, Auger capture and light, so a real one can be far larger. The carrier is taken to be in its band, though many oxides trap holes by themselves. A host's atom between the sites, with an empty site beside it, has sometimes just swung aside by about 1 Å, with its bonds whole. A small v is a vacancy.", "notes_with_values_in_HSE06_unless_they_name_another_method": ["Some of these results are doubtful; see the notes after them."], "band_gap_eV": {"HSE06": 3.21, "DD-r²SCAN": 3.69, "HISS": 4.06, "r²SCAN": 2.36}, "level_above_valence_band_eV": {"HSE06": 0.86, "DD-r²SCAN": 1.13, "HISS": 1.33, "r²SCAN": 0.32}, "distance_between_the_minima_u½Å": {"HSE06": 3.64, "DD-r²SCAN": 3.65, "HISS": 3.72, "r²SCAN": 3.49}, "longest_move_of_an_atom_Å": {"HSE06": 0.26, "DD-r²SCAN": 0.26, "HISS": 0.27, "r²SCAN": 0.24}, "part_of_each_relaxation_energy_from_ions_beyond_the_cell_eV": 0.14, "states": [{"charge": 1, "net_spin_μB": 1, "structure_in_HSE06": "One Zn lies on a 4-fold site of Ga, with 3 N at 1.95 to 1.96 Å. A 4-fold site of N is empty, 2.17 Å from the Zn.", "relaxation_is_a_rough_one_from_an_extended_curve_in": "r²SCAN", "relaxation_energy_eV": {"HSE06": 0.84, "DD-r²SCAN": 0.88, "HISS": 0.98, "r²SCAN": 0.72}, "phonon_energy_meV": {"HSE06": 21, "DD-r²SCAN": 21, "HISS": 22, "r²SCAN": 20}, "Huang_Rhys_factor": {"HSE06": 35.0, "DD-r²SCAN": 36.0, "HISS": 39.0, "r²SCAN": 30.0}}, {"charge": 0, "net_spin_μB": 0, "structure_in_HSE06": "One Zn lies on a 4-fold site of Ga, with 3 N at 1.98 Å. A 4-fold site of N is empty, 2.05 Å from the Zn.", "relaxation_energy_eV": {"HSE06": 0.96, "DD-r²SCAN": 0.97, "HISS": 1.04, "r²SCAN": 0.87}, "phonon_energy_meV": {"HSE06": 24, "DD-r²SCAN": 24, "HISS": 25, "r²SCAN": 24}, "Huang_Rhys_factor": {"HSE06": 35.0, "DD-r²SCAN": 36.0, "HISS": 38.0, "r²SCAN": 32.0}}], "electron_capture": {"reaction": "Zn_Ga–v_N(+1) + e⁻ → Zn_Ga–v_N(0)", "centre": "attractive", "energy_released_eV": {"HSE06": 2.36, "DD-r²SCAN": 2.56, "HISS": 2.73, "r²SCAN": 2.05}, "Marcus's_barrier_eV": {"HSE06": 0.59, "DD-r²SCAN": 0.72, "HISS": 0.73, "r²SCAN": 0.49}, "emitted_light_eV": {"HSE06": 1.4, "DD-r²SCAN": 1.58, "HISS": 1.69, "r²SCAN": 1.18}, "its_width_at_0_K_eV": {"HSE06": 0.41, "DD-r²SCAN": 0.42, "HISS": 0.43, "r²SCAN": 0.4}, "absorbed_light_that_frees_the_carrier_eV": {"HSE06": 3.2, "DD-r²SCAN": 3.43, "HISS": 3.71}, "doubts_on_the_cross_section": "An attractive centre often captures much faster through its hydrogen-like states.", "direct_multiphonon_cross_section_at_300_K_cm²": {"HSE06": 1.1e-18, "DD-r²SCAN": 4.2e-20, "HISS": 9.1e-21, "r²SCAN": 2.8e-17}, "its_range_among_the_hybrids_in_decades": 2.1, "in_HSE06": {"coupling_eV_per_u½Å": 0.069, "coupling_taken_at": "Zn_Ga–v_N(0)", "Sommerfeld_factor_at_300_K": 7.4, "coefficient_at_300_K_cm³_per_s": 2.9e-11, "cross_section_cm²": {"150 K": 5.5e-20, "450 K": 1.2e-17}, "its_activation_energy_near_300_K_eV": 0.15}}, "hole_capture": {"reaction": "Zn_Ga–v_N(0) + h⁺ → Zn_Ga–v_N(+1)", "centre": "neutral", "energy_released_eV": {"HSE06": 0.86, "DD-r²SCAN": 1.13, "HISS": 1.33, "r²SCAN": 0.32}, "barrier_rests_on_an_extended_curve_in": "DD-r²SCAN", "barrier_on_the_curves_eV": {"HSE06": 0.0, "DD-r²SCAN": 0.02, "HISS": 0.04, "r²SCAN": 0.07}, "Marcus's_barrier_eV": {"HSE06": 0.0, "DD-r²SCAN": 0.01, "HISS": 0.03, "r²SCAN": 0.07}, "emitted_light_eV": {"DD-r²SCAN": 0.26, "HISS": 0.35}, "absorbed_light_that_frees_the_carrier_eV": {"HSE06": 1.81, "DD-r²SCAN": 2.11, "HISS": 2.37, "r²SCAN": 1.19}, "direct_multiphonon_cross_section_at_300_K_cm²": {"HSE06": 1.3e-15, "DD-r²SCAN": 7.3e-16, "HISS": 4.7e-16, "r²SCAN": 8.1e-17}, "its_range_among_the_hybrids_in_decades": 0.4, "in_HSE06": {"coupling_eV_per_u½Å": 0.0055, "coupling_taken_at": "Zn_Ga–v_N(+1)", "Sommerfeld_factor_at_300_K": 1.0, "coefficient_at_300_K_cm³_per_s": 1.3e-08, "cross_section_cm²": {"150 K": 2.2e-15, "450 K": 9.2e-16}, "its_activation_energy_near_300_K_eV": -0.02}}, "agreement_between_methods": {"the_level_lies": {"in the gap's lower half": "HSE06, DD-r²SCAN, HISS and r²SCAN"}, "the_lower_barrier_on_the_curves_is": {"the hole's": "HSE06, DD-r²SCAN, HISS and r²SCAN"}, "the_electron's_capture_is": {"inverted": "HSE06, DD-r²SCAN, HISS and r²SCAN"}, "the_hole's_capture_is": {"inverted": "HSE06, DD-r²SCAN and HISS", "not inverted": "r²SCAN"}, "range_of_λ_among_the_hybrids_as_percent_of_its_mean": 11}, "atoms_in_HSE06": {"orbital_that_takes_the_carrier": "By Löwdin's projections at x = 0.5 and one k-point, which can make like atoms differ, it has 18% on Ga1 (mostly p), 18% on Ga2 (mostly p) and 15% on Ga3 (mostly p), and 7% on the half of the atoms that is furthest from the defect.", "bonds_and_near_distances_that_change_most_Å_from_+1_to_0": ["Ga3–Ga2 3.513 → 3.121", "Ga3–Ga1 3.511 → 3.120", "Ga2–Ga1 3.450 → 3.091", "N8–Ga3 1.888 → 1.936", "Ga2–N7 1.905 → 1.952", "Ga1–N5 1.905 → 1.953", "N6–Ga2 1.899 → 1.946", "N4–Ga1 1.899 → 1.945", "Ga3–N9 1.892 → 1.935"], "shortest_distances_between_a_vacancy's_neighbours_Å": ["Ga–Ga 3.45 → 3.09 (3.18 in the perfect crystal)", "Ga–Ga 3.51 → 3.12 (3.18 in the perfect crystal)", "Ga–Ga 3.51 → 3.12 (3.18 in the perfect crystal)", "Ga–Zn 3.50 → 3.24 (3.18 in the perfect crystal)", "Ga–Zn 3.50 → 3.24 (3.18 in the perfect crystal)", "Ga–Zn 3.56 → 3.26 (3.18 in the perfect crystal)"], "columns": "atom | place at x = 0, in Å from the defect's middle | move to x = 1, in Å | moments at x = 0 and 1, in μB | Bader charges likewise", "nearest_atoms": ["Zn1 | 0.00 -1.02 0.36 | 0.00 0.12 -0.04 | 0.08 0.00 | 1.01 1.00", "N1 | -1.65 -1.75 -0.39 | 0.01 0.00 0.01 | 0.01 0.00 | -1.66 -1.67", "N2 | 1.66 -1.75 -0.39 | -0.01 0.00 0.00 | 0.01 0.00 | -1.66 -1.67", "N3 | 0.00 -0.80 2.31 | 0.00 0.00 -0.01 | 0.01 0.00 | -1.66 -1.66", "Ga1 | -1.72 2.02 0.34 | 0.18 -0.09 -0.08 | 0.17 0.00 | 1.40 1.26", "Ga2 | 1.73 2.02 0.34 | -0.18 -0.09 -0.08 | 0.17 0.00 | 1.40 1.26", "Ga3 | 0.00 1.02 -2.55 | 0.00 0.02 0.26 | 0.13 0.00 | 1.48 1.32", "N4 | -3.18 1.02 -0.36 | 0.03 0.01 0.00 | 0.02 0.00 | -1.67 -1.67", "N5 | -1.59 1.95 2.24 | 0.01 -0.01 -0.02 | 0.03 0.00 | -1.67 -1.67", "N6 | 3.18 1.02 -0.36 | -0.03 0.01 0.00 | 0.02 0.00 | -1.67 -1.67", "N7 | 1.59 1.95 2.24 | -0.01 -0.01 -0.03 | 0.03 0.00 | -1.67 -1.67", "N8 | 0.00 -0.83 -2.94 | 0.00 0.03 0.03 | 0.02 0.00 | -1.67 -1.67", "N9 | 1.60 1.95 -2.95 | -0.02 0.00 0.01 | 0.03 0.00 | -1.67 -1.68"]}, "curves_in_HSE06": {"columns": "x | Q in u½Å | the cell's energy in eV above its own minimum, of Zn_Ga–v_N(+1) | of Zn_Ga–v_N(0). Brackets mark a point that the curve leaves out, as one charge's electrons are changing their state there or before it, and a dash one that wasn't obtained.", "points": ["-2.06 | -7.49 | 2.564 | (5.346)", "-1.48 | -5.37 | 1.384 | (4.021)", "-0.95 | -3.44 | 0.589 | 2.732", "-0.45 | -1.63 | 0.135 | 1.616", "0.00 | 0.00 | 0.000 | 0.815", "0.25 | 0.91 | 0.043 | 0.472", "0.50 | 1.82 | 0.174 | 0.216", "0.75 | 2.73 | 0.394 | 0.055", "1.00 | 3.64 | 0.699 | 0.000", "1.40 | 5.09 | (1.179) | 0.153", "1.79 | 6.49 | – | 0.618", "2.16 | 7.86 | – | 1.422", "2.54 | 9.22 | – | 2.631"]}, "host_crystal": {"primitive_cell_Å": ["3.1839 0.0000 0.0000", "-1.5920 2.7574 0.0000", "0.0000 0.0000 5.1846"], "supercell_matrix": [[3, -1, 1], [-2, -3, 2], [1, -2, -2]], "nearest_image_Å": 12.6, "means_over_directions_in_r²SCAN": {"optical_permittivity": 5.43, "static_permittivity": 9.95, "mean_longitudinal_optical_phonon_meV": 91}, "masses_of_one_band_and_valley_in_HSE06": {"electron": {"density_of_states": 0.2, "harmonic_mean": 0.2}, "hole": {"density_of_states": 1.4, "harmonic_mean": 0.51}}}, "notes_on_the_results": {"notes_with_values_in_HSE06_unless_they_name_another_method": ["Zn_Ga–v_N(+1) is never the lowest charge (a negative U), by at least 0.07 eV: +2 and 0 are equal at 0.91 eV from the valence band's edge."]}, "run_times": ["HSE06 relaxation and search for lower electronic states in our DFT code, 3 runs (155 atoms): 21 to 23 s each on one H100.", "HSE06 in our DFT code: both charges' relaxations, the points of both curves, and the searches for lower electronic states (155 atoms): 156 s on one H100.", "HSE06 relaxation of the perfect supercell, and band edges in the primitive cell, in our DFT code (156 atoms): 19 s on one H200.", "HSE06 electron–phonon couplings with the band edges in our DFT code (155 atoms): 114 s on one H100.", "DD-r²SCAN in our DFT code: both charges' relaxations, the points of both curves, and the searches for lower electronic states (155 atoms): 175 s on one H100.", "DD-r²SCAN relaxation of the perfect supercell, and band edges in the primitive cell, in our DFT code (156 atoms): 17 s on one H200.", "HISS in our DFT code: both charges' relaxations, the points of both curves, and the searches for lower electronic states (155 atoms): 206 s on one H100.", "HISS relaxation of the perfect supercell, and band edges in the primitive cell, in our DFT code (156 atoms): 28 s on one H200.", "r²SCAN in our DFT code: both charges' relaxations, the points of both curves, and the searches for lower electronic states (155 atoms): 658 s on 32 vCPUs (Intel Xeon 6975P-C).", "r²SCAN relaxation of the perfect supercell, and band edges in the primitive cell, in our DFT code (156 atoms): 12 s on one H200."]}